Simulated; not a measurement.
{"formula": "Sr2AgZn7", "space_group": "P-4m2", "property": "orbital make-up of the electronic states", "method": {"name": "r²SCAN, with Löwdin's projections of the states", "program": "our DFT code", "known_error": "In our tests on 61 crystals, our DFT code and VASP agreed within 0.05 eV on a centre and 1 point on a share nine times in ten, but another choice of orbitals often changes a share by 10 to 60% of itself, and typically moves a centre by 0.1 eV, or by 0.3 for an early metal's d and 0.7 for a metal's p."}, "notes": ["Our DFT code projects the states on free atoms' orbitals, made orthogonal by Löwdin's method, and our own script averages over energy, so counts and shares are approximate.", "A shell's centre is the mean energy of the middle 80% of its filled states, over all its element's atoms, and its marks are the means around their 10% and 90% points. Its count includes its share of the bonds, so a formally empty shell has one too.", "In our tests against measurement (in arXiv:1505.05245 and arXiv:2007.11150), r²SCAN put the d states of Zn and Cd 1.6 to 3.2 eV too high.", "Energies are from the Fermi level, and states are counted down to −12 eV, or −17 for Zn 3d. A shell may have gaps between its marks, so its centre is a mean and needn't be a level. Weight in a distant band can pull a mark far out, and the centre too.", "Densities of states are of both spins, and are converged to about 5%, except beside narrow peaks and in dips. Those at the Fermi level are averaged over about 0.1 eV, so beside a steep edge they take in its tail.", "The empty d shell of Sr is projected on for the shares, and not for the counts.", "The d shell of Sr is wide enough to take in part of the neighbours' states, so its weight at the Fermi level can be too high."], "caution": "Some of these results are doubtful; see the notes after them.", "values": {"filled_shells": {"Ag 4d": {"electrons_per_atom": 9.9, "centre_eV": -5.15, "lower_mark_eV": -6.2, "upper_mark_eV": -4.4}, "Zn 3d": {"electrons_per_atom": 10.0, "centre_eV": -7.4, "lower_mark_eV": -7.8, "upper_mark_eV": -6.9}}, "states_at_the_fermi_level_per_eV_per_atom": 0.51, "mean_states_per_eV_per_atom_in_ranges_from_the_fermi_level": {"−1.5 to 0 eV": 0.4, "−0.3 to 0 eV": 0.5, "0 to 0.3 eV": 0.51, "0 to 1.5 eV": 0.4}, "shares_at_the_fermi_level_percent": {"Sr 4d": 37, "Zn 3d": 1, "Ag 4d": 1, "the rest": 61}, "states_at_the_fermi_level_per_eV_per_atom_of_its_element": {"Sr 4d": 0.95, "Ag 4d": 0.038, "Zn 3d": 0.007}}, "structure": {"cell": {"a": 4.382, "c": 10.637}, "sites": [["Sr", "2g", 0, 0.5, 0.2541], ["Ag", "1a", 0, 0, 0], ["Zn", "1b", 0.5, 0.5, 0], ["Zn", "1c", 0.5, 0.5, 0.5], ["Zn", "1d", 0, 0, 0.5], ["Zn", "2g", 0, 0.5, 0.6253], ["Zn", "2g", 0, 0.5, 0.8655]], "relaxed_in": "r²SCAN", "starting_structure": "a calculated one from the Alexandria database"}, "ground_state": {"method": "r²SCAN", "program": "our DFT code", "energy_above_hull_meV_per_atom": 38, "magnetic_order": "none"}, "notes_on_the_results": {"notes": ["Within 1.5 eV of the Fermi level the density of states, per eV and atom and averaged over about 0.1 eV, is highest (0.52) at +0.10 eV. Within 1.5 eV of the Fermi level it is lowest (0.29) at the upper end of that range.", "The rest of the states lies in shells that aren't named, such as most elements' outer s, or in no orbital, as between the atoms. At the Fermi level it is so large that the named shells are a poor description. Most metals' empty p shells aren't projected on, so their neighbours' counts and shares take in part of that weight."]}, "run_times": {"this_property": ["Our DFT code, r²SCAN single point with density of states, 2 runs (10 atoms, 256 k-points, 1,575-point k-mesh for the density of states): 31 to 57 s each on 16 vCPUs.", "Of these, the runs added for the analysis of the shells (methods run: r²SCAN) used 15 vCPU-minutes.", "Of these, the runs added for the analysis of the Fermi level (methods run: r²SCAN) used 8.3 vCPU-minutes.", "A calculation may also rest on runs that weren't added for it."]}}